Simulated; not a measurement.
{"formula": "ScZrZn4", "space_group": "Immm", "property": "orbital make-up of the electronic states", "method": {"name": "r²SCAN, with Löwdin's projections of the states", "program": "our DFT code", "known_error": "In our tests on 61 crystals, our DFT code and VASP agreed within 0.05 eV on a centre and 1 point on a share nine times in ten, but another choice of orbitals often changes a share by 10 to 60% of itself, and typically moves a centre by 0.1 eV, or by 0.3 for an early metal's d and 0.7 for a metal's p."}, "notes": ["Our DFT code projects the states on free atoms' orbitals, made orthogonal by Löwdin's method, and our own script averages over energy, so counts and shares are approximate.", "A shell's centre is the mean energy of the middle 80% of its filled states, over all its element's atoms, and its marks are the means around their 10% and 90% points. Its count includes its share of the bonds, so a formally empty shell has one too.", "In our tests against measurement (in arXiv:1505.05245 and arXiv:2007.11150), r²SCAN put the d states of Zn and Cd 1.6 to 3.2 eV too high.", "Energies are from the Fermi level, and states are counted down to −17 eV. A shell may have gaps between its marks, so its centre is a mean and needn't be a level. Weight in a distant band can pull a mark far out, and the centre too.", "Densities of states are of both spins, and are converged to about 5%, except beside narrow peaks and in dips. Those at the Fermi level are averaged over about 0.1 eV, so beside a steep edge they take in its tail.", "The rest of the states lies in shells that aren't named, such as most elements' outer s, or in no orbital, as between the atoms. Most metals' empty p shells aren't projected on, so their neighbours' counts and shares take in part of that weight.", "The d shell of Sc is wide enough to take in part of the neighbours' states, so its weight in the filled states and at the Fermi level can be too high."], "values": {"filled_shells": {"Sc 3d": {"electrons_per_atom": 2.1, "centre_eV": -1.61, "lower_mark_eV": -5.4, "upper_mark_eV": -0.2}, "Zr 4d": {"electrons_per_atom": 3.7, "centre_eV": -1.71, "lower_mark_eV": -5.4, "upper_mark_eV": -0.2}, "Zn 3d": {"electrons_per_atom": 9.9, "centre_eV": -7.27, "lower_mark_eV": -7.7, "upper_mark_eV": -6.8}}, "states_at_the_fermi_level_per_eV_per_atom": 0.65, "mean_states_per_eV_per_atom_in_ranges_from_the_fermi_level": {"−1.5 to 0 eV": 0.66, "−0.3 to 0 eV": 0.68, "0 to 0.3 eV": 0.64, "0 to 1.5 eV": 0.45}, "shares_at_the_fermi_level_percent": {"Zr 4d": 43, "Sc 3d": 31, "Zn 3d": 2, "the rest": 24}, "states_at_the_fermi_level_per_eV_per_atom_of_its_element": {"Sc 3d": 1.21, "Zr 4d": 1.66, "Zn 3d": 0.02}}, "structure": {"cell": {"a": 4.298, "b": 6.377, "c": 7.462}, "sites": [["Sc", "2a", 0, 0, 0], ["Zr", "2d", 0.5, 0, 0.5], ["Zn", "8l", 0, 0.2413, 0.3329]], "relaxed_in": "r²SCAN", "starting_structure": "a calculated one from the Alexandria database"}, "ground_state": {"method": "r²SCAN", "program": "our DFT code", "energy_above_hull_meV_per_atom": 17, "magnetic_order": "none"}, "notes_on_the_results": {"notes": ["Within 1.5 eV of the Fermi level the density of states, per eV and atom and averaged over about 0.1 eV, is highest (0.71) at −0.75 eV. It stays above half of that from −1.73 to +0.88 eV, which reaches beyond those 1.5 eV. Within 1.5 eV of the Fermi level it is lowest (0.29) at +1.00 eV."]}, "run_times": {"this_property": ["Our DFT code, r²SCAN single point with density of states (6 atoms, 10×10×10 k-mesh, 18×18×18 k-mesh for the density of states): 17 s on 16 vCPUs (AMD EPYC)."]}}